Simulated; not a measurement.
{"formula": "Y2CuTiS5", "space_group": "Cmc2_1", "property": "magnetic ordering temperature, exchange couplings and magnons", "method": {"name": "r²SCAN linear response, with a classical Monte Carlo", "program": "The DFT code and UppASD 6.0.2", "known_error": "On insulators it came within a fifth of the measured ordering temperature for 10 of 16 in our first test, but within a quarter for only 3 of 11 in a second, where it gave 0.5 to 5 times the measured one."}, "notes": ["These values belong to the calculated collinear order, which may well not be the real one, and another order would have others.", "The spins are turned slightly, with all the electrons free to relax, and the energy is mapped on E = −Σ J e·e over pairs of unit vectors, so a positive J favours parallel spins.", "The response is on a k-mesh of 40 points, with 372 empty bands and a smearing of 0.05 eV.", "The model leaves out anisotropy, which can hold a collinear order against a small gain.", "The Curie–Weiss temperature is much rougher than an ordering temperature, and can have the wrong sign where couplings compete.", "A coupling's neighbours are the number of such pairs that an atom of its first site has, on average.", "With the same couplings, quantum spins S would have mean-field and Curie–Weiss temperatures (S + 1)/S times as large as these classical ones.", "The remaining notes are on the crystal's structure and ground state.", "r²SCAN can choose the wrong magnetic order, or give one to a crystal that really has none."], "caution": "Some of these results are doubtful; see the notes after them.", "values": {"neel_temperature_K": null, "mean_field_temperature_K": 169, "curie_weiss_temperature_K": -160, "model_keeps_the_order": false, "magnon_bandwidth_meV": null, "mean_spins_with_what_they_induce_μB": {"Ti": 0.78}, "chief_couplings": [{"pair": "Ti–Ti", "distance_Å": 3.75, "neighbours": 2, "spins": "opposed", "J_meV": -21.3}, {"pair": "Ti–Ti", "distance_Å": 7.5, "neighbours": 2, "spins": "parallel", "J_meV": 0.5}, {"pair": "Ti–Ti", "distance_Å": 8.16, "neighbours": 4, "spins": "half opposed", "J_meV": 0.04}, {"pair": "Ti–Ti", "distance_Å": 8.24, "neighbours": 4, "spins": "half opposed", "J_meV": 0.03}]}, "structure": {"cell": {"a": 3.751, "b": 16.056, "c": 11.198}, "sites": [["Y", "4a", 0, 0.1131, 0], ["Y", "4a", 0, 0.1287, 0.3832], ["Cu", "4a", 0, 0.4352, 0.2418], ["Ti", "4a", 0, 0.1915, 0.6773], ["S", "4a", 0, 0.0488, 0.6343], ["S", "4a", 0, 0.2879, 0.0249], ["S", "4a", 0, 0.3064, 0.3327], ["S", "4a", 0, 0.3513, 0.6861], ["S", "4a", 0, 0.4967, 0.9155]], "relaxed_in": "r²SCAN", "starting_structure": "a calculated one from the Alexandria database"}, "ground_state": {"method": "r²SCAN", "program": "dft", "energy_above_hull_meV_per_atom": 67, "magnetic_order": "antiferromagnetic"}, "notes_on_the_results": {"notes": ["In this calculation it is an insulator.", "All of one atom's couplings add up to: Ti +43.6 meV. In such a sum each counts as positive where it favours this order. The model fades them out between 7 and 14 Å, and each sum is of the faded ones, though the chief couplings are given whole. In the model, parallel spins lie 43 meV per spin above this order, with the structure held.", "Cooled in UppASD, the model ends in a spiral or canted state, 0.03 meV per spin below this order. That gain is 0.2% of the cooled state's energy. In that state the Ti–Ti pairs at 8.16 Å that are opposed in this order have a mean cosine of +0.03, and the Ti–Ti pairs at 8.32 Å that are opposed in this order have a mean cosine of +0.90.", "In a classical Monte Carlo (UppASD) the cooled state orders at 4.7 K, against 169 K in mean field. Since that state isn't the collinear order that was calculated, only the mean-field figure, which is nearly the same for both, is given as a value. Its couplings of over a twentieth of the strongest join the spins only into chains. The Monte Carlo's figure then rests on what little holds the order together, and on the shape of the sample that was simulated, so it isn't given as a value. Whether and where the real crystal orders would also depend on quantum fluctuations and on the anisotropy, which is left out.", "The remaining notes are on the crystal's structure and ground state.", "Without a U, the gap in r²SCAN of a compound with moments on an open d shell can be several times too narrow."]}, "run_times": {"this_property": ["r²SCAN single point (36 atoms, 24 k-points, spin-polarised, light settings): 15 s on 16 vCPUs (AMD EPYC).", "r²SCAN single point with exchange couplings (36 atoms, 40 k-points, spin-polarised): 17 min on 16 vCPUs (AMD EPYC).", "UppASD, classical Heisenberg Monte Carlo temperature scan with the model's ground state and spin waves (4 spins and 144 couplings per cell, supercells of some thousands of spins): 29 s on 16 vCPUs (AMD EPYC).", "Together these used 4.8 vCPU-hours."]}}